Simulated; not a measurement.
{"formula": "K2MgCrF6", "space_group": "I4/mmm", "property": "magnetic ordering temperature, exchange couplings and magnons", "method": {"name": "r²SCAN+U (U = 1 eV on Cr) fit to collinear orders' energies, with a classical Monte Carlo", "program": "Our DFT code and UppASD 6.0.2", "known_error": "On oxides and fluorides with a U it was mostly too low, and came within a quarter of the measured ordering temperature for 7 of 9 in our first test but only 1 of 11 in a second, where it gave 0.1 to 2 times the measured one, and it was far too high for a ferromagnetic iodide."}, "notes": ["These values belong to the calculated collinear order, which may well not be the real one, and another order would have others.", "The couplings are from the energies of collinear orders, with the relaxed crystal held. 14 runs were made, in cells of up to 40 atoms. The k-meshes have 16 to 36 points.", "The Curie–Weiss temperature is much rougher than an ordering temperature, and can have the wrong sign where couplings compete.", "A coupling's neighbours are the number of such pairs that an atom of its first site has, on average.", "With the same couplings, quantum spins S would have mean-field and Curie–Weiss temperatures (S + 1)/S times as large as these classical ones.", "With a U the couplings and magnons may still be too strong. Classical spins order too low, which can hide that in the temperature.", "The remaining notes are on the crystal's structure and ground state.", "In our tests on five chlorides and bromides, the gap in r²SCAN with a U was up to 1.5 eV too narrow. We have tested no fluoride, whose gap may be several eV too narrow.", "r²SCAN+U can choose the wrong magnetic order, or give one to a crystal that really has none."], "caution": "The crystal's structure or ground state is in some doubt; see the notes after the results.", "values": {"curie_temperature_K": 1.2, "mean_field_temperature_K": 1.7, "curie_weiss_temperature_K": 1.7, "model_keeps_the_order": true, "magnon_bandwidth_meV": 0.6, "spin_wave_stiffness_meV_Å2": 1.0, "exchange_stiffness_pJ_per_m": 0.01, "mean_spins_with_what_they_induce_μB": {"Cr": 4.0}, "chief_couplings": [{"pair": "Cr–Cr", "distance_Å": 5.62, "neighbours": 4, "J_meV": -0.04}, {"pair": "Cr–Cr", "distance_Å": 5.86, "neighbours": 8, "J_meV": 0.08}, {"pair": "Cr–Cr", "distance_Å": 7.95, "neighbours": 4, "J_meV": 0.0}, {"pair": "Cr–Cr", "distance_Å": 8.62, "neighbours": 2, "J_meV": -0.01}]}, "structure": {"cell": {"a": 5.625, "c": 8.617}, "sites": [["K", "4d", 0, 0.5, 0.25], ["Mg", "2a", 0, 0, 0], ["Cr", "2b", 0, 0, 0.5], ["F", "4e", 0, 0, 0.2271], ["F", "8h", 0.2501, 0.2501, 0]], "relaxed_in": "r²SCAN+U (U = 1 eV on Cr)", "starting_structure": "a calculated one from the Alexandria database"}, "ground_state": {"method": "r²SCAN+U", "program": "our DFT code", "energy_above_hull_meV_per_atom": 34, "magnetic_order": "ferromagnetic", "kind_of_order_is_decided_in_this_method": false}, "repeats": [{"of": "a fit to the energies of spin orders", "report": ["Exchange couplings from the energies of collinear orders, by VASP with r²SCAN+U, with the relaxed crystal held. 14 runs were made, in cells of up to 40 atoms. The k-meshes have 12 to 36 points.", "They are fitted to E = −Σ J e·e over pairs of unit vectors, so a positive J favours parallel spins. There are 4 couplings, out to 8.6 Å, which take in those of longer bonds. The fit misses the energies by 0.00 meV per spin, over a range of 0.60. The spins are Cr 4.0 μB, by the orders' net moments.", "The chief couplings in meV, each with the first atom's number of such neighbours: Cr–Cr −0.04 (4 at 5.62 Å), +0.07 (8 at 5.86 Å), 0.00 (4 at 7.95 Å), −0.01 (2 at 8.62 Å).", "All of one atom's couplings add up to: Cr +0.42 meV.", "In the model this order is stable against every small turn, so no spiral, canting or other order lies lower.", "In a classical Monte Carlo (UppASD) it orders at 1.1 K, against 1.6 K in mean field. The Curie–Weiss temperature is +1.6 K for these classical spins, and would be (S + 1)/S times that for quantum spins S with the same magnons.", "Magnons, by UppASD's linear spin-wave theory without anisotropy: their band is 0.60 meV wide, and the stiffness D of ħω = Dq² is 0.96 meV Å², the geometric mean of three principal values that run from 0.61 to 2.3. That is an exchange stiffness A of 0.01 pJ/m."], "run_times": {"this_calculation": ["UppASD, classical Heisenberg Monte Carlo temperature scan with the model's ground state and spin waves (1 spin and 9 couplings per cell, supercells of some thousands of spins): 31 s on 16 vCPUs (AMD EPYC)."]}}], "notes_on_the_results": {"notes": ["They are fitted to E = −Σ J e·e over pairs of unit vectors, so a positive J favours parallel spins. There are 4 couplings, out to 8.6 Å, which take in those of longer bonds. The fit misses the energies by 0.00 meV per spin, where those energies span 0.60 meV per spin.", "All of one atom's couplings add up to: Cr +0.44 meV.", "In the model this order is stable against every small turn, so no spiral, canting or other order lies lower.", "The magnons are from linear spin-wave theory without anisotropy. Their stiffness is the geometric mean of three principal values that run from 0.64 to 2.4 meV Å².", "The remaining notes are on the crystal's structure and ground state.", "The lowest calculated mixture of competing phases rests on the fitted energy of Cr, with which that metal's compounds are usually off by 0.1 eV for each of its atoms, and seldom by over 0.3. Alloys and other metal-rich compounds of Cr are left out in r²SCAN+U, and one of them might lower the mixture.", "The magnetic order is undecided, since the lowest states are too close to rank with confidence.", "The gap depends on the order: in r²SCAN+U and on the same k-points, another state, with opposed spins and no net moment, has a gap that is 0.16 eV wider."]}, "run_times": {"this_property": ["Our DFT code, r²SCAN+U single point, 14 runs (spin-polarised): from 22 s (20 atoms, 36 k-points) to 79 s (40 atoms, 16 k-points) on 4 vCPUs (Intel Xeon), summing to 11 min.", "UppASD, classical Heisenberg Monte Carlo temperature scan with the model's ground state and spin waves (1 spin and 9 couplings per cell, supercells of some thousands of spins): 24 s on 16 vCPUs (AMD EPYC).", "Together these used 50 vCPU-minutes."]}}